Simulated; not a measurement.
{"formula": "TaNbO5", "space_group": "Cc", "property": "large polarons", "method": {"name": "r²SCAN, by Fröhlich's model and Feynman's solution of it, from the band masses, the Born charges and the vibrations at Γ", "program": "dft", "known_error": "In our tests on six simple semiconductors and halides, the electrons' coupling lay within 20% of the value that follows from measurements in five (listed by Devreese, arXiv:cond-mat/0004497) and was half of it in CuCl (whose measured phonon we took from memory), and holes, edges of d or f bands and compounds of Pb, Bi or Po weren't tested."}, "notes": ["Spin–orbit coupling is left out. Where an edge is made of the levels of Ta, other than s levels, it can change that carrier's mass severalfold, and the other values change with the mass.", "Masses are in electron masses, at the polar phonons' energy from each band edge, and α is the Fröhlich coupling. The model leaves out short-range forces, which can trap a carrier whatever its α.", "Here k is in the reciprocal vectors of the cell that is given.", "The remaining notes are on the crystal's structure and ground state.", "Another structure of this formula, one from our own calculations in space group P-1, lies 47 meV per atom below the crystal.", "In a wide-gap oxide of Ti, V, Nb, Ta, Mo or W, the gap in r²SCAN is typically 0 to 15% below the measured edge of absorption, by our tests."], "structure": {"cell": {"a": 8.301, "b": 6.425, "c": 7.726, "beta": 117.77}, "sites": [["Ta", "4a", 0, 0.0145, 0], ["Nb", "4a", 0.0032, 0.4426, 0.3179], ["O", "4a", 0.0026, 0.0965, 0.2367], ["O", "4a", 0.0305, 0.2961, 0.9322], ["O", "4a", 0.2405, 0.4505, 0.3386], ["O", "4a", 0.2679, 0.0347, 0.6163], ["O", "4a", 0.4852, 0.2049, 0.0181]], "relaxed_in": "r²SCAN", "starting_structure": "a calculated one from the Alexandria database"}, "values": {"electron_frohlich_coupling": 2.56, "electron_polaron_binding_meV": 214, "electron_polaron_mass_m_e": 2.1, "hole_frohlich_coupling": 3.76, "hole_polaron_binding_meV": 328, "hole_polaron_mass_m_e": 7.7, "mean_longitudinal_polar_phonon_meV": 82}, "ground_state": {"method": "r²SCAN", "program": "dft", "energy_above_hull_meV_per_atom": 50, "magnetic_order": "none"}, "notes_on_the_results": {"notes": ["ε∞ is 5.09 and ε₀ is 36.3, and 1/ε∞ − 1/ε₀, as a mean over directions, is 0.168. The longitudinal polar modes that screen most lie between 42 and 121 meV.", "Electrons, at Γ: the conductivity mass is 1.1, and α uses ⟨√m⟩² = 1.3. Summed over the polar modes, α is 2.56, and with a mean phonon of 81 meV the length √(ħ/2mω) is 6.1 Å. The polaron is bound by 214 meV, and its mass is 2.1. With the band's anisotropy, the coupling adds to the polaron's mass, to first order, as α = 3.15 would in a round band. By direction and band, the masses run from about 0.46 to 3.9 or more, so one mass stands for them only roughly.", "Holes, at Γ: the conductivity mass is 3.1, and α uses ⟨√m⟩² = 2.8. Summed over the polar modes, α is 3.76, and with a mean phonon of 83 meV the length √(ħ/2mω) is 4.0 Å. The polaron is bound by 328 meV, and its mass is 7.7. So heavy a carrier, with so short a length, may really be a small polaron, which this model doesn't describe. Another valley at the zone-boundary point k = (0.5, 0.5, 0), 0.08 eV further from the gap, is left out.", "Each band within 0.12 eV of an edge is calculated out to 0.4 Å⁻¹ from it, and interpolated smoothly between the calculated directions. The conductivity mass is from the carriers' mean squared speed in those bands, by Boltzmann's weights. Their kT is set to two fifths of the phonons' energy, so that a parabolic band's current would be carried at that energy.", "For the coupling and the range of masses, a band is taken as a parabola in each direction, which understates α and the polaron's mass where it flattens further out. Where it doesn't reach the phonons' energy, the parabola is fitted where it comes nearest to that, and is rough. In the coupling, a split-off band counts by its Boltzmann factor at 300 K, or is left out if it's over 0.04 eV away and flat in some direction. A polaron's mass is the conductivity mass times the factor that Feynman's whole solution gives for the ellipsoid that best fits its band."]}, "run_times": {"this_property": ["r²SCAN DFPT Γ-point phonons, permittivity and Born charges with their ground state (14 atoms, 60 k-points, further k-points of its own for the field's response): 71 s on 16 vCPUs (Intel Xeon).", "r²SCAN single point with band energies (14 atoms, 60 k-points, bands at 105 k-points): 7 s on 16 vCPUs (AMD EPYC).", "r²SCAN single point with band energies, 3 runs (14 atoms, 60 k-points, bands at 25 k-points): 14 to 17 s each on 4 vCPUs, summing to 45 s.", "Together these used 24 vCPU-minutes."]}}